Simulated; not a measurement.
{"material": "GaN with compensating vacancies on 4.17% of the cation sites and compensating vacancies on 4.17% of the N sites, stress-free", "series": ["Wurtzites with 2 anion vacancies and 2 cation vacancies, in a cell of 48 formula units, stress-free: the host changes", "GaN with n anion vacancies and n cation vacancies, in a cell of 48 formula units, stress-free: the number n changes"], "method": "Plane-wave PAW DFT in our DFT code, with static nuclei, in a neutral periodic cell of 48 formula units, Ga46N46. Structures were searched with the learned potential PET-MAD, which also proposed the steps, and relaxed on r²SCAN+rVV10's forces at the k-point (¼, ¼, ¼). Values in r²SCAN, PBEsol and LDA are each relaxed again in that functional, on its own lattice, and HSE06's are single points on the r²SCAN+rVV10 structures. Energies, gaps and charges are taken on four k-points that include Γ, after a search for lower electronic states, which also tries spin in the main method, and in the others if the gap is narrow. A gap is between the last filled and the first empty level there, a defect's included. The smooth cutoff is centred at 570 eV, or 510 eV in HSE06. The cell's size and c/a are free, and it keeps its hexagonal or cubic shape. Coordinations are Hoppe's effective ones, with their weighted bond lengths. PET-MAD tried each compensating vacancy or guest anion on each site in turn, separately in each stress-free phase. The layered structure is the wurtzite's own cell, relaxed with each column's mean buckling held at zero, so it needn't be a minimum. Two cells' levels are lined up by the mean electrostatic potential at their N atoms. There is no vibrational, surface or interface energy.", "known_errors": ["The checks against measurements give mean differences, for r²SCAN+rVV10 unless another method is named. Our marks were set beforehand. A value's is in brackets, and changes between compositions or stresses have to be within 50% of their size, with 80% going the right way.", "The lattice constant a, against AlScN and GaScN films: 0.8% off on 13 values (mark 1%); the changes are 31% off; 9 of 9 go the right way. This met our marks.", "The ratio c/a, against AlScN, AlBN, GaScN and ZnMgO films: 0.9% off on 20 values (mark 1.5%); the changes are 33% off; 12 of 12 go the right way. This met our marks.", "The HSE06 gap, against AlScN, AlBN, AlYN and ZnMgO films: 12% off on 13 values (mark 10%); the changes are 39% off; 7 of 8 go the right way. This missed our marks.", "The dopant's share past which rock salt is lower than wurtzite, against where it first appears in films: 33% off on 4 values (mark 25%). This missed our marks. It's 49% against 35 to 40% in AlScN, 37% against 58% in ZnMgO, and 19% against 30% in AlCrN.", "Other dopants weren't checked, nor the effects of vacancies or strain.", "VASP's r²SCAN+rVV10 differs by 1% on 7 energies (of 339 meV per formula unit on average).", "In undoped crystals, on 33 energies (of 350 meV per formula unit on average), the differences from the RPA are 3% for r²SCAN+rVV10, 5% for r²SCAN, 9% for PBEsol, 6% for LDA and 4% for HSE06.", "A doped cell's stress-free phases are searched twice, the second time harder. So a lower form may remain.", "Another quasi-random arrangement of the dopants changed 36 energies between phases by 5% on average, and 27 meV per formula unit at most."], "doubts": ["Some of these results are doubtful; see the notes after them."], "energy_over_the_wurtzite_phase_meV_per_formula_unit": {"layered hexagonal (held flat)": {"r²SCAN+rVV10": 369.4, "r²SCAN": 376.1, "PBEsol": 352.5, "LDA": 365.3, "HSE06": 373.5, "methods_agree_on_the_sign": "yes"}, "rock salt": {"r²SCAN+rVV10": 704.6, "HSE06": 766.0, "methods_agree_on_the_sign": "yes among these, but there is no value in r²SCAN, PBEsol and LDA"}, "zinc blende": {"r²SCAN+rVV10": 27.2, "r²SCAN": 28.2, "PBEsol": 25.0, "LDA": 24.6, "HSE06": 34.8, "methods_agree_on_the_sign": "yes"}}, "lowest_of_these": {"r²SCAN+rVV10": "wurtzite", "r²SCAN": "wurtzite", "PBEsol": "wurtzite", "LDA": "wurtzite", "HSE06": "wurtzite"}, "changes": {"from": "GaN, stress-free", "the layered hexagonal (held flat) phase's energy over the wurtzite phase's, in meV per formula unit": {"r²SCAN+rVV10": -120.8, "r²SCAN": -119.3, "PBEsol": -115.6, "LDA": -121.7, "HSE06": -116.2, "methods_agree_on_the_sign": "yes"}, "the rock salt phase's energy over the wurtzite phase's, in meV per formula unit": {"r²SCAN+rVV10": -186.7, "HSE06": -189.1, "methods_agree_on_the_sign": "yes among these, but there is no value in r²SCAN, PBEsol and LDA"}, "the zinc blende phase's energy over the wurtzite phase's, in meV per formula unit": {"r²SCAN+rVV10": 13.5, "r²SCAN": 14.2, "PBEsol": 13.4, "LDA": 13.8, "HSE06": 15.9, "methods_agree_on_the_sign": "yes"}, "the wurtzite phase's gap, in eV": {"r²SCAN+rVV10": -1.45, "r²SCAN": -1.39, "PBEsol": -1.25, "LDA": -1.43, "HSE06": -1.49, "methods_agree_on_the_sign": "yes"}, "the wurtzite phase's last filled and first empty levels, in eV": {"HSE06": [0.76, -0.74]}}, "phases": {"wurtzite": {"search": "PET-MAD relaxed 219 starts, of which 202 kept this phase, and r²SCAN+rVV10 refined 7.", "r²SCAN+rVV10": {"a_A": 3.188, "c_A": 5.198, "c_over_a": 1.63, "mean_u": 0.3822, "least_and_most_buckling_of_a_column_A": [0.27, 0.7], "volume_per_cation_site_A3": 22.87, "by_element": {"Ga": {"coordination": 3.8, "bond_A": 1.934, "bader_charge_e": 1.66}, "N": {"coordination": 3.8, "bond_A": 1.934, "bader_charge_e": -1.66}}}, "r²SCAN": {"a_A": 3.195, "c_A": 5.21}, "PBEsol": {"a_A": 3.194, "c_A": 5.21}, "LDA": {"a_A": 3.164, "c_A": 5.163}, "gap_eV": {"r²SCAN+rVV10": 0.92, "r²SCAN": 0.97, "PBEsol": 0.64, "LDA": 0.7, "HSE06": 1.77}, "lowest_sites_found": [{"what": "cation vacancy", "bonded_sites": ["N", "N", "N", "vacancy"], "nearest_vacancy_A": 1.9}, {"what": "cation vacancy", "bonded_sites": ["N", "N", "vacancy", "vacancy"], "nearest_vacancy_A": 1.9}, {"what": "anion vacancy", "bonded_sites": ["Ga", "Ga", "vacancy", "vacancy"], "nearest_vacancy_A": 1.9}, {"what": "anion vacancy", "bonded_sites": ["Ga", "Ga", "Ga", "vacancy"], "nearest_vacancy_A": 1.9}]}, "layered hexagonal (held flat)": {"r²SCAN+rVV10": {"a_A": 3.31, "c_A": 4.689, "c_over_a": 1.417, "mean_u": 0.5, "least_and_most_buckling_of_a_column_A": [0.0, 0.0], "volume_per_cation_site_A3": 22.24, "by_element": {"Ga": {"coordination": 3.6, "bond_A": 1.94, "bader_charge_e": 1.69}, "N": {"coordination": 3.6, "bond_A": 1.94, "bader_charge_e": -1.69}}}, "r²SCAN": {"a_A": 3.311, "c_A": 4.728}, "PBEsol": {"a_A": 3.316, "c_A": 4.707}, "LDA": {"a_A": 3.287, "c_A": 4.657}, "gap_eV": {"r²SCAN+rVV10": 0.76, "r²SCAN": 0.8, "PBEsol": 0.45, "LDA": 0.54, "HSE06": 1.55}, "last_filled_and_first_empty_levels'_shifts_from_the_wurtzite_phase_eV": {"HSE06": [0.02, -0.19]}}, "rock salt": {"search": "PET-MAD relaxed 495 starts, of which 203 kept this phase, and r²SCAN+rVV10 refined 18.", "r²SCAN+rVV10": {"a_A": 4.239, "volume_per_cation_site_A3": 19.04, "by_element": {"Ga": {"coordination": 5.4, "bond_A": 2.074, "bader_charge_e": 1.73}, "N": {"coordination": 5.3, "bond_A": 2.074, "bader_charge_e": -1.73}}}, "gap_eV": {"r²SCAN+rVV10": 1.61, "HSE06": 2.37}, "last_filled_and_first_empty_levels'_shifts_from_the_wurtzite_phase_eV": {"HSE06": [-0.59, 0.01]}, "lowest_sites_found": [{"what": "cation vacancy", "bonded_sites": ["N", "N", "N", "N", "N", "N"], "nearest_vacancy_A": 4.7}, {"what": "cation vacancy", "bonded_sites": ["N", "N", "N", "N", "vacancy", "vacancy"], "nearest_vacancy_A": 2.1}, {"what": "anion vacancy", "bonded_sites": ["Ga", "Ga", "Ga", "Ga", "Ga", "vacancy"], "nearest_vacancy_A": 2.1}, {"what": "anion vacancy", "bonded_sites": ["Ga", "Ga", "Ga", "Ga", "Ga", "vacancy"], "nearest_vacancy_A": 2.1}]}, "zinc blende": {"search": "PET-MAD relaxed 203 starts, of which 203 kept this phase, and r²SCAN+rVV10 refined 7.", "r²SCAN+rVV10": {"a_A": 4.502, "volume_per_cation_site_A3": 22.81, "by_element": {"Ga": {"coordination": 3.9, "bond_A": 1.935, "bader_charge_e": 1.64}, "N": {"coordination": 3.9, "bond_A": 1.936, "bader_charge_e": -1.64}}}, "r²SCAN": {"a_A": 4.513}, "PBEsol": {"a_A": 4.511}, "LDA": {"a_A": 4.47}, "gap_eV": {"r²SCAN+rVV10": 0.48, "r²SCAN": 0.55, "PBEsol": 0.23, "LDA": 0.27, "HSE06": 1.31}, "last_filled_and_first_empty_levels'_shifts_from_the_wurtzite_phase_eV": {"HSE06": [0.17, -0.29]}, "lowest_sites_found": [{"what": "cation vacancy", "bonded_sites": ["N", "N", "N", "vacancy"], "nearest_vacancy_A": 1.9}, {"what": "cation vacancy", "bonded_sites": ["N", "N", "vacancy", "vacancy"], "nearest_vacancy_A": 1.9}, {"what": "anion vacancy", "bonded_sites": ["Ga", "Ga", "Ga", "vacancy"], "nearest_vacancy_A": 1.9}, {"what": "anion vacancy", "bonded_sites": ["Ga", "Ga", "vacancy", "vacancy"], "nearest_vacancy_A": 1.9}]}}, "r²SCAN+rVV10_structure_of_the_wurtzite_phase": {"cell_A": [[9.563, 0.0, 0.0], [0.0, 11.042, 0.0], [0.0, 0.0, 10.395]], "fractional_positions": {"Ga": "0.0047 0.0051 0.0032; 0.1696 0.2544 0.0012; 0.0031 0.1770 0.2543; 0.1777 0.4177 0.2502; 0.0063 0.0067 0.5052; 0.1704 0.2556 0.5025; 0.0028 0.1725 0.7530; 0.1706 0.4199 0.7513; 0.0031 0.5005 0.0015; 0.1662 0.7541 0.0025; 0.0441 0.6505 0.2642; 0.1651 0.9187 0.2551; 0.0030 0.5002 0.5017; 0.1749 0.7542 0.5022; 0.0059 0.6674 0.7458; 0.1691 0.9210 0.7534; 0.3344 0.0044 0.0016; 0.5022 0.2564 0.0035; 0.3351 0.1741 0.2523; 0.5028 0.4328 0.2494; 0.3330 0.0058 0.5045; 0.5024 0.2570 0.5007; 0.3364 0.1722 0.7527; 0.5022 0.4206 0.7504; 0.3360 0.5015 0.0064; 0.5000 0.7503 0.9547; 0.5002 0.9475 0.2664; 0.3370 0.5083 0.4952; 0.5019 0.7487 0.4959; 0.3315 0.6674 0.7429; 0.5019 0.9237 0.7486; 0.6691 0.0044 0.0006; 0.8362 0.2550 0.0027; 0.6692 0.1809 0.2528; 0.8309 0.4262 0.2510; 0.6698 0.0060 0.5060; 0.8360 0.2560 0.5024; 0.6692 0.1734 0.7531; 0.8355 0.4204 0.7515; 0.6687 0.5000 0.0061; 0.8372 0.7508 0.9620; 0.8388 0.9494 0.2649; 0.6688 0.5072 0.4944; 0.8356 0.7509 0.4978; 0.6702 0.6670 0.7335; 0.8378 0.9230 0.7489", "N": "0.0017 0.0103 0.1912; 0.1687 0.2498 0.1888; 0.0027 0.1716 0.4418; 0.1696 0.4195 0.4389; 0.0035 0.0057 0.6917; 0.1696 0.2530 0.6902; 0.0021 0.1701 0.9405; 0.1685 0.4193 0.9379; 0.0049 0.4990 0.1893; 0.1268 0.7707 0.1776; 0.0058 0.6689 0.4425; 0.1686 0.9222 0.4417; 0.0031 0.5017 0.6885; 0.1672 0.7566 0.6917; 0.0036 0.6662 0.9355; 0.1692 0.9218 0.9400; 0.3338 0.0002 0.1904; 0.5018 0.2504 0.1903; 0.3361 0.1704 0.4401; 0.5028 0.4207 0.4386; 0.3352 0.0052 0.6912; 0.5028 0.2529 0.6891; 0.3365 0.1700 0.9407; 0.5025 0.4202 0.9364; 0.3348 0.4935 0.1850; 0.3355 0.6731 0.4525; 0.5027 0.9229 0.4442; 0.3354 0.5012 0.6881; 0.5012 0.7563 0.6992; 0.3302 0.6687 0.9379; 0.5025 0.9217 0.9418; 0.6690 0.9989 0.1897; 0.8373 0.2539 0.1904; 0.6699 0.1703 0.4401; 0.8363 0.4201 0.4392; 0.6702 0.0054 0.6921; 0.8362 0.2534 0.6902; 0.6693 0.1699 0.9414; 0.8369 0.4197 0.9384; 0.6703 0.4971 0.1849; 0.6706 0.6736 0.4568; 0.8378 0.9222 0.4430; 0.6698 0.4998 0.6874; 0.8401 0.7560 0.6926; 0.6698 0.6672 0.9351; 0.8365 0.9209 0.9420"}}, "notes_on_the_results": {"doubts": ["In r²SCAN, the rock salt phase distorted past our own limit of 0.40 Å rms. It ended 0.77 Å rms from that lattice's sites.", "In PBEsol, the rock salt phase distorted past our own limit of 0.40 Å rms. It ended 0.57 Å rms from that lattice's sites.", "In LDA, the rock salt phase distorted past our own limit of 0.40 Å rms. It ended 0.55 Å rms from that lattice's sites."]}, "run_times": ["one phase's search with PET-MAD, and its r²SCAN+rVV10 relaxations in our DFT code, 6 runs (92 atoms): 444 to 6,157 s each on 8 vCPUs (AMD EPYC, Intel Xeon).", "one route's r²SCAN+rVV10 relaxations and elastic bands in our DFT code, with starts and steps from PET-MAD (92 atoms): 579 s on 8 vCPUs (Intel Xeon).", "r²SCAN+rVV10 single points in our DFT code, with a search for lower electronic states and Bader charges (92 atoms): 1,246 s on 8 vCPUs (Intel Xeon).", "the phases, bands and saddle relaxed again in r²SCAN, in our DFT code, with steps from PET-MAD (92 atoms): 2,768 s on 8 vCPUs (Intel Xeon).", "r²SCAN single points in our DFT code, with a search for lower electronic states (92 atoms): 208 s on 8 vCPUs (AMD EPYC).", "the phases, bands and saddle relaxed again in PBEsol, in our DFT code, with steps from PET-MAD (92 atoms): 1,391 s on 8 vCPUs (Intel Xeon).", "PBEsol single points in our DFT code, with a search for lower electronic states (92 atoms): 726 s on 8 vCPUs (Intel Xeon).", "the phases, bands and saddle relaxed again in LDA, in our DFT code, with steps from PET-MAD (92 atoms): 464 s on 8 vCPUs (Intel Xeon).", "LDA single points in our DFT code, with a search for lower electronic states (92 atoms): 577 s on 8 vCPUs (Intel Xeon).", "HSE06 single points in our DFT code, with a search for lower electronic states (92 atoms): 115 s on one H100."]}